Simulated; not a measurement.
{"formula": "LaFe5P3", "space_group": "Cmcm", "property": "magnetocrystalline anisotropy and orbital moments", "method": {"name": "r²SCAN with spin–orbit coupling, in the projected form, by second variation, summed by tetrahedra, without the spins' canting", "program": "dft", "known_error": "On 20 ferromagnetic metals in our tests, given their measured structures and orders, it had the measured easy direction for 16 and the anisotropy constant within a factor of two for 10, but another order can reverse its sign. r²SCAN has no unique form for spins that can tilt. On 60 random magnets with small cells, in the DFT code but with smearing, older PAW data and coarser k-meshes, the spin–orbit part in its multicollinear form, which we trust less, differed from the projected form's by a median of 21%, and had the other sign for 6."}, "notes": ["The anisotropy field is 2K/M, the magnetic hardness is √(K/μ₀M²), and the bound on the energy product is for a coercivity as large as that field.", "The anisotropy is for 0 K, and includes the dipolar energy. We haven't tested the orbital moments against measurements.", "An element's sites are numbered as they come in the structure.", "The remaining notes are on the crystal's structure and ground state.", "r²SCAN puts the magnetic metals Cr, Fe and Co too low in energy beside many of their compounds, so one that has been made can seem unstable, most of all where that element is among its competing phases.", "r²SCAN can give a metal moments that are too large, or that the real one lacks, and can choose the wrong order."], "caution": "The crystal's structure or ground state is in some doubt; see the notes after the results.", "structure": {"cell": {"a": 3.723, "b": 11.959, "c": 11.649}, "sites": [["La", "4c", 0, 0.1542, 0.25], ["Fe", "4a", 0, 0, 0], ["Fe", "8f", 0, 0.191, 0.556], ["Fe", "8f", 0, 0.4365, 0.1445], ["P", "4c", 0, 0.8728, 0.25], ["P", "8f", 0, 0.3831, 0.5519]], "relaxed_in": "r²SCAN", "starting_structure": "a calculated one from the Open Quantum Materials Database"}, "values": {"anisotropy_constant_MJ_per_m3": 0.37, "anisotropy_energy_meV_per_magnetic_atom": 0.06, "easy_axis": "a", "hard_axis": "b", "direction_is_clear_of_the_k_point_error": true, "anisotropy_field_T": 0.83, "magnetic_hardness_parameter": 0.61, "bound_on_the_energy_product_kJ_per_m3": 251, "spin_magnetisation_T": 1.12, "orbital_moments_μB": {"spins along a": {"La": -0.018, "Fe1": 0.058, "Fe2": 0.052, "Fe3": 0.058, "P2": -0.003}, "spins along c": {"La": -0.013, "Fe1": 0.048, "Fe2": 0.054, "Fe3": 0.063, "P2": -0.003}}}, "ground_state": {"method": "r²SCAN", "program": "dft", "energy_above_hull_meV_per_atom": 25, "magnetic_order": "ferromagnetic"}, "notes_on_the_results": {"notes": ["Spin–orbit coupling is added to the collinear state by second variation. In r²SCAN the spin moments within atomic spheres are La −0.05, Fe1 2.52, Fe2 2.55, Fe3 2.59 μB.", "The easiest direction is a. Spins along c cost 0.060 meV per magnetic atom more, and along b, the hardest, 0.201. The barrier between the first two is K = 0.372 MJ/m³, to within about 0.014 from the k-points and how they are summed.", "In meV per magnetic atom, the energy along c less that along a is made of +0.043 from spin–orbit coupling in second variation with smearing, −0.001 from removing the smearing and +0.019 from the dipolar fields between the atoms (without a sample's shape). Half the change in each element's spin–orbit energy is La +0.013, Fe +0.025, P +0.005. That splits what two elements cause together equally between them, and would add up to the first part if second order were exact.", "Orbital moments are means over a site's atoms, projected on orthogonalised (Löwdin) atomic orbitals, in second variation, and positive where parallel to the atom's spin.", "The dipolar part is summed over the spin density of the run without spin–orbit coupling. It leaves out each atom's field on itself, taking an atom to be all the points that lie nearest to it.", "In its projected form, r²SCAN sees the spin density only along the direction that is being tested, so a tilt of the spins away from that direction has no exchange field. Symmetry lets the spins cant when they lie along some of these directions. The projected form leaves out the energy of that canting, which can exceed the whole anisotropy, and reverse its sign.", "The finest k-mesh has 1,536 points. The directions' energies are summed on it by tetrahedra, which have no smearing but converge more slowly with the k-mesh. The density, the spin and orbital moments and the elements' shares have a Gaussian smearing of 0.1 eV. The PAW data and the cutoff, of 561 eV, are the defaults of the DFT code.", "The remaining notes are on the crystal's structure and ground state.", "Learned potentials relaxed some other structures of this formula and put them higher, and DFT didn't calculate them, so one may still be lower."]}, "run_times": {"this_property": ["r²SCAN single point (18 atoms, 192 k-points, spin-polarised): 46 s on 8 vCPUs (Intel Xeon).", "NumPy and SciPy, dipolar sum over the spin density: 10 s on 8 vCPUs (Intel Xeon).", "r²SCAN single point with force-theorem magnetic anisotropy, continued from the converged state, 2 runs (18 atoms, 192 k-points, spin-polarised): 2.7 min and 8.3 min (1,536-point k-mesh for the non-self-consistent bands) on 8 vCPUs (Intel Xeon).", "Together these used 95 vCPU-minutes."]}}